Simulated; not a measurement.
{"formula": "Na3Bi2SbS6", "space_group": "C2/m", "property": "Bader charges", "method": {"name": "r²SCAN, with Bader's analysis of the density", "program": "our DFT code", "known_error": "In our tests on over 100 crystals, our DFT code's and VASP's mean charges of an element differed by 0.01 e in the median, and by about 0.3 e at most, in perchlorates, where our DFT code's match a calculation with all the electrons."}, "notes": ["A Bader charge is not an oxidation state: in a salt it's usually smaller, and in an alloy it also counts how the atoms share the space.", "Our own script averages the atoms' charges, and gives any maximum of the density on a bond between two like atoms of a non-metal or metalloid to those atoms.", "The values leave out spin–orbit coupling.", "The remaining notes are on the crystal's structure and ground state.", "Without spin–orbit coupling, the gap in r²SCAN of a compound of Pb, Bi or Po can be far wider than the real one, as it is in PbTe and Bi₂Te₃.", "With spin–orbit coupling a gap in r²SCAN is usually too narrow, so it needn't be nearer the real one than the gap without."], "structure": {"cell": {"a": 17.78, "b": 4.017, "c": 8.183, "beta": 104.77}, "sites": [["Na", "2a", 0, 0, 0], ["Na", "4i", 0.3332, 0, 0.6672], ["Bi", "4i", 0.3344, 0, 0.1686], ["Sb", "2c", 0, 0, 0.5], ["S", "4i", 0.1616, 0, 0.5858], ["S", "4i", 0.1683, 0, 0.0771], ["S", "4i", 0.498, 0, 0.2628]], "relaxed_in": "r²SCAN", "starting_structure": "a calculated one from the Alexandria database"}, "values": {"mean_charges_e": {"Na": 0.86, "Bi": 1.38, "Sb": 1.3, "S": -1.11}, "mean_basin_volumes_Å3": {"Na": 9.5, "Bi": 21.6, "Sb": 20.4, "S": 31.7}}, "ground_state": {"method": "r²SCAN", "program": "our DFT code", "energy_above_hull_meV_per_atom": 22, "magnetic_order": "none"}, "run_times": {"this_property": ["Our DFT code, r²SCAN single point with Bader charges (12 atoms, 135 k-points): 33 s on 4 vCPUs (Intel Xeon)."]}}